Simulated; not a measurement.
{"formula": "Gd2Cl3", "space_group": "C2/m", "property": "phonon spectrum", "method": {"name": "harmonic phonons by finite displacements in r²SCAN+rVV10", "program": "The DFT code for the forces and phonopy 4.13 for the interpolation, with our own scripts for the force constants and sums", "known_error": "In our tests of r²SCAN on magnetic insulators, mostly with a U, the highest optical frequency at Γ, without any longitudinal shift, was typically 1% from the measured one and at worst 35% (17 crystals), and the entropy, which lacks the spins' part, up to 22% too low (4)."}, "notes": ["The force constants are from frozen waves at 6 distinct wavevectors, on a superlattice that is at least 7 Å across.", "On a superlattice under 10 Å across the displacements may be off by 5% or more, since it has few of the long waves on which they rest.", "The sums over the modes are given whether or not the crystal survives to each temperature, and leave out anharmonicity, thermal expansion and the spins' part.", "An instability between the calculated wavevectors could be missed, as could a weak one to a uniform strain.", "The Debye temperature is that of a Debye spectrum with the same mean frequency, and can lie far from the usual one, which rests on the sound waves.", "The dispersion's lines are in the reciprocal axes of the conventional cell, and run from Γ up to the wave that doubles the primitive cell. A point with * is interpolated, which is least sure for the lowest branches, and can make a real mode imaginary. On a superlattice under 10 Å across, a low mode with * can be off by half or more, as one was in our test of HfVGe. Without the LO–TO splitting, its longitudinal modes may be too low at ζ = 0, and any interpolated point is less sure.", "Wavevectors q are in the reciprocal axes of the conventional cell.", "The remaining notes are on the crystal's structure and ground state.", "r²SCAN+rVV10 can choose the wrong magnetic order, or give one to a crystal that really has none."], "caution": "Some of these results are doubtful; see the notes after them.", "values": {"has_imaginary_modes": false, "highest_frequency_cm-1": 252, "optical_frequencies_at_gamma_cm-1": [67, 69, 72, 74, 81, 84, 94, 99, 116, 136, 154, 164, 168, 168, 174, 176, 183, 186, 192, 198, 209, 215, 219, 220, 231, 233, 244], "frequencies_at_zone_boundary_cm-1": {"q = (0, 0, 1/2)": [24, 28, 50, 54, 56, 68, 71, 80, 84, 97, 109, 111, 137, 157, 163, 165, 166, 170, 183, 187, 196, 198, 205, 206, 208, 219, 226, 237, 242, 246], "q = (1, 0, 1/2)": [32, 34, 49, 52, 59, 68, 79, 80, 80, 92, 100, 116, 137, 154, 163, 163, 167, 168, 184, 186, 191, 193, 197, 211, 212, 224, 228, 232, 239, 251], "q = (1, 0, 0)": [34, 44, 48, 53, 56, 63, 67, 84, 85, 94, 110, 110, 138, 156, 163, 166, 167, 172, 180, 184, 190, 192, 197, 209, 217, 219, 226, 237, 248, 248], "q = (1/2, 1/2, 0)": [61, 69, 76, 79, 82, 82, 88, 97, 107, 109, 114, 119, 153, 154, 164, 165, 170, 172, 181, 184, 195, 195, 197, 201, 213, 221, 222, 222, 229, 234], "q = (1/2, 1/2, 1/2)": [62, 70, 71, 80, 80, 85, 87, 99, 107, 107, 116, 119, 150, 153, 164, 167, 169, 178, 181, 181, 190, 195, 199, 205, 213, 220, 222, 223, 229, 234]}, "dispersion_cm-1": {"(ζ, 0, 0)": {"ζ = 0": [0, 0, 0, 67, 69, 72, 74, 81, 84, 94, 99, 116, 136, 154, 164, 168, 168, 174, 176, 183, 186, 192, 198, 209, 215, 219, 220, 231, 233, 244], "ζ = 1/2*": [23, 27, 42, 57, 57, 64, 78, 82, 83, 92, 107, 114, 137, 156, 164, 166, 168, 173, 178, 183, 190, 195, 197, 208, 213, 219, 226, 230, 240, 247], "ζ = 1": [34, 44, 48, 53, 56, 63, 67, 84, 85, 94, 110, 110, 138, 156, 163, 166, 167, 172, 180, 184, 190, 192, 197, 209, 217, 219, 226, 237, 248, 248]}, "(0, ζ, 0)": {"ζ = 0": [0, 0, 0, 67, 69, 72, 74, 81, 84, 94, 99, 116, 136, 154, 164, 168, 168, 174, 176, 183, 186, 192, 198, 209, 215, 219, 220, 231, 233, 244], "ζ = 1/2*": [62, 71, 72, 80, 80, 84, 89, 97, 106, 111, 113, 120, 152, 152, 165, 166, 173, 174, 180, 181, 190, 195, 200, 203, 213, 220, 222, 222, 230, 233], "ζ = 1": [34, 44, 48, 53, 56, 63, 67, 84, 85, 94, 110, 110, 138, 156, 163, 166, 167, 172, 180, 184, 190, 192, 197, 209, 217, 219, 226, 237, 248, 248]}, "(0, 0, ζ)": {"ζ = 0": [0, 0, 0, 67, 69, 72, 74, 81, 84, 94, 99, 116, 136, 154, 164, 168, 168, 174, 176, 183, 186, 192, 198, 209, 215, 219, 220, 231, 233, 244], "ζ = 1/4*": [16, 17, 34, 60, 61, 68, 78, 80, 86, 93, 105, 113, 137, 156, 167, 167, 167, 169, 183, 183, 189, 198, 198, 207, 214, 218, 227, 230, 238, 245], "ζ = 1/2": [24, 28, 50, 54, 56, 68, 71, 80, 84, 97, 109, 111, 137, 157, 163, 165, 166, 170, 183, 187, 196, 198, 205, 206, 208, 219, 226, 237, 242, 246]}}, "density_of_states": {"bin_width_cm-1": 20, "percent_of_modes": [0, 2, 5, 11, 13, 9, 1, 6, 14, 14, 11, 11, 2]}, "mean_frequency_cm-1": 148, "mean_frequency_by_element_cm-1": {"Gd": 102, "Cl": 179}, "debye_temperature_of_the_mean_frequency_K": 285, "widest_gap_cm-1": 15, "branch_groups": [{"branches": 12, "range_cm-1": [0, 121], "kinetic_energy_percent": {"Gd": 81, "Cl": 19}}, {"branches": 18, "range_cm-1": [136, 252], "kinetic_energy_percent": {"Cl": 87, "Gd": 13}}], "zero_point_energy_meV_per_atom": 27.6, "vibrational_free_energy_meV_per_atom": {"50 K": 27, "100 K": 22, "200 K": 0, "298 K": -33, "600 K": -177, "1000 K": -428}, "vibrational_entropy_J_per_K_mol_atoms": {"50 K": 4.6, "100 K": 13.5, "200 K": 27.4, "298 K": 36.7, "600 K": 53.7, "1000 K": 66.3}, "isochoric_heat_capacity_J_per_K_mol_atoms": {"50 K": 8.5, "100 K": 17.0, "200 K": 22.4, "298 K": 23.7, "600 K": 24.6, "1000 K": 24.8}, "isochoric_specific_heat_at_298_K_J_per_g_K": 0.282, "mean_on_site_force_constant_N_per_m": {"Gd": 120, "Cl": 72}, "rms_displacement_along_one_axis_at_298_K_Å": {"Gd": 0.098, "Cl": 0.112}, "rms_displacement_along_one_axis_at_0_K_Å": {"Gd": 0.036, "Cl": 0.055}, "rms_displacement_by_axis_at_298_K_Å": {"Gd": {"a": 0.102, "b": 0.093, "c": 0.104}, "Cl": {"a": 0.111, "b": 0.118, "c": 0.112}}}, "structure": {"cell": {"a": 15.287, "b": 3.882, "c": 10.135, "beta": 117.94}, "sites": [["Gd", "4i", 0.0939, 0, 0.4517], ["Gd", "4i", 0.3624, 0, 0.2073], ["Cl", "4i", 0.1578, 0, 0.0086], ["Cl", "4i", 0.266, 0, 0.3787], ["Cl", "4i", 0.4519, 0, 0.7671]], "relaxed_in": "r²SCAN+rVV10", "starting_structure": "a measured one from the Crystallography Open Database"}, "ground_state": {"method": "r²SCAN+rVV10", "program": "dft", "energy_above_hull_meV_per_atom": 0, "magnetic_order": "antiferromagnetic"}, "notes_on_the_results": {"notes": ["No Born charges could be had, so the LO–TO splitting is left out near Γ, and the top of each band of modes may be too low. So may the highest frequency, and any gap between the bands may be too wide or not be real.", "The zone's boundary is listed only where a wave doubles the cell. The softest mode there has 76% of its kinetic energy on Gd and 24% on Cl, and moves the atoms mostly along b.", "The forces are those of its calculated antiferromagnetic order at 0 K.", "The remaining notes are on the crystal's structure and ground state.", "At its size, the gap in r²SCAN+rVV10 is typically 20 to 40% too narrow, by our tests, and can be under half the real one."]}, "run_times": {"this_property": ["r²SCAN+rVV10 single point, 83 runs (spin-polarised): from 44 s (10 atoms, 256 k-points) to 3.0 min (20 atoms, 128 k-points) on 16 vCPUs, summing to 2.8 h.", "PBEsol single point, 2 runs (10 atoms, spin-polarised): 15 s (36 k-points) and 42 s (160 k-points) on 4 vCPUs (AMD EPYC).", "PBEsol relaxation (10 atoms, 81 k-points, spin-polarised, 6 steps): 17 s on 16 vCPUs (AMD EPYC).", "PBEsol single point with band energies, 3 runs (10 atoms, 160 k-points, spin-polarised): from 19 s (bands at 30 k-points) to 37 s (bands at 141 k-points) on 16 vCPUs (AMD EPYC), summing to 76 s.", "phonopy, phonon spectrum and thermal properties from given force constants (10 atoms): 1 s on 4 vCPUs (AMD EPYC).", "phonopy, phonon density of states from given force constants (10 atoms): 1 s on 4 vCPUs (AMD EPYC).", "phonopy, phonon dispersion from given force constants (10 atoms): 2 s on 4 vCPUs (AMD EPYC).", "Together these used 46 vCPU-hours."]}}